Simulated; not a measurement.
{"formula": "SeI2Cl", "space_group": "P1", "property": "Bader charges", "method": {"name": "r²SCAN+rVV10, with Bader's analysis of the density", "program": "our DFT code", "known_error": "In our tests on over 100 crystals, our DFT code's and VASP's mean charges of an element differed by 0.01 e in the median, and by about 0.3 e at most, in perchlorates, where our DFT code's match a calculation with all the electrons."}, "notes": ["Sites are numbered by element in the order of the structure's list, and are given only where an element's atoms differ by 0.05 e or more.", "A Bader charge is not an oxidation state: in a salt it's usually smaller, and in an alloy it also counts how the atoms share the space.", "Our own script averages the atoms' charges, and gives any maximum of the density on a bond between two like atoms of a non-metal or metalloid to those atoms.", "The values leave out spin–orbit coupling.", "The remaining notes are on the crystal's structure and ground state.", "The gap of a halide in r²SCAN+rVV10 is typically 25 to 35% too narrow, by our tests.", "With spin–orbit coupling a gap in r²SCAN+rVV10 is usually too narrow, so it needn't be nearer the real one than the gap without."], "caution": "The crystal's structure or ground state is in some doubt; see the notes after the results.", "structure": {"cell": {"a": 6.32, "b": 5.882, "c": 9.121, "alpha": 76.21, "beta": 84.18, "gamma": 70.79}, "sites": [["Se", "1a", 0, 0, 0], ["Se", "1a", 0.3005, 0.6094, 1.0293], ["I", "1a", 0.2454, 0.0995, 0.3814], ["I", "1a", 0.3678, 0.5011, 0.7607], ["I", "1a", 0.53, 0.323, 0.4693], ["I", "1a", 0.648, 0.781, 1.0216], ["Cl", "1a", 0.002, 0.1083, 0.7497], ["Cl", "1a", 0.9914, 0.8651, 0.3004]], "relaxed_in": "r²SCAN+rVV10", "starting_structure": "a calculated one from the Alexandria database"}, "values": {"mean_charges_e": {"Se": 0.26, "I": 0.08, "Cl": -0.43}, "charges_of_unlike_sites_e": {"Se1": 0.45, "Se2": 0.07, "I1": 0.17, "I2": 0.13, "I3": -0.05, "I4": 0.07, "Cl1": -0.38, "Cl2": -0.48}, "mean_basin_volumes_Å3": {"Se": 26.9, "I": 44.9, "Cl": 31.3}}, "ground_state": {"method": "r²SCAN+rVV10", "program": "our DFT code", "energy_above_hull_meV_per_atom": 55, "magnetic_order": "none"}, "notes_on_the_results": {"notes": ["The basins leave out 5% of the cell, where the density is under 0.001 electrons per bohr³.", "The remaining notes are on the crystal's structure and ground state.", "The crystal's relaxation moved far from the starting structure."]}, "run_times": {"this_property": ["Our DFT code, r²SCAN+rVV10 single point with Bader charges (8 atoms, 140 k-points): 34 s on 16 vCPUs (Intel Xeon)."]}}